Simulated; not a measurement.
{"step": "PFO* → PO* + F*", "face": "Mo(110)", "about": "Part of a network of reactions for the thermal atomic layer deposition of Mo on itself. The slab was cut from the crystal at rev-vdW-DF2's lattice (a = 3.149 Å), and is 6.7 Å thick, with its lowest 50% of atoms held. In rev-vdW-DF2's tests of this slab with Cl, CO and an adatom, a finer k-mesh than the energies' moved an energy of adsorption by up to 0.03 eV (1.5%), a wider cell (where the site was the same) by 0.02 eV (0.8%), and more held layers by 0.02 eV (0.9%), where the percentages are of those energies' mean size. ", "method": "Plane-wave PAW DFT in our DFT code. rev-vdW-DF2 made the structures and vibrations, from starts that learned potentials proposed, and r²SCAN+rVV10, optB88-vdW and RPBE are single points on those structures. optB88-vdW is close kin to rev-vdW-DF2, so their agreement shows little, and RPBE has no dispersion, so it binds large fragments too weakly. A star marks what is adsorbed. Each fragment is alone in its cell on a clean face, where a film that grows is crowded and rough. Energies are electronic, with no zero-point energy unless they say so. The slab is Mo64, with its lowest 32 atoms held, in a cell of 1.12 nm² by 22.5 Å, with a dipole correction. Its k-mesh is 2×2 shifted for structures and 3×3 for energies, which are extrapolated from a Gaussian smearing of 0.2 eV. Each energy had a search for lower electronic states. rev-vdW-DF2's also tested for a magnet, and the other methods have spin only where it found one. Wavenumbers are with the slab held still, so by the reduced mass the stretch of a bond to one of its atoms is too low, by up to about half where that atom is much the lighter. Reactants and products are each at their lowest found, and apart, from runs that aren't among those timed here. Atoms count as bonded within 1.22 times the sum of their covalent radii plus 0.1 Å, and hollows of different stacking aren't told apart.", "search": "The learned potential PET-MAD began 18 scans and 40 guesses with the bonds half made, and refined the lowest, which it also tried at 24 other places. Another learned potential climbed from 32 copies of the lowest tops. DFT tried 3 of the lowest paths, and a lower one may exist. Moves between sites and conformers are taken to be faster than the step. One calculator jumped between all these structures, which is the likely cause of any warning on its trajectory's energy.", "known_errors": ["Against 15 barriers of small molecules on Ru, Rh, Ir and NiAl, derived from measurements (three are those of functionals that match molecular beams, one of them RPBE), the mean absolute error was 0.41 eV (46% of the mean size) in rev-vdW-DF2, 0.50 (55%) in r²SCAN+rVV10, 0.35 (39%) in optB88-vdW and 0.16 (18%) in RPBE. On average rev-vdW-DF2 put the 7 from the gas 0.56 eV (77%) too low, the 5 splittings on the surface 0.29 eV (31%) too low and the 3 recombinations 0.28 eV (22%) too high. In rev-vdW-DF2, 29 differences between them of over 0.2 eV (0.87 on average) were 58% off, and 86% had the right sign. So rev-vdW-DF2 missed our pass mark (0.2 eV and 25%, with differences under 50% off and 85% right in sign). RPBE met it. Trends between faces are barely tested. No measured case had a halogen, a precursor or a large ligand, or was on Mo or a silicide.", "A random 162 steps were searched again on PET-MAD alone, about three times as hard and from another seed. In rev-vdW-DF2 its top was over 0.1 eV lower (about 14% of a typical barrier) in 24, and that much higher in 11. Only 10 of the lower ones were converged saddles that lead to the products, and those were at most 0.5 eV lower.", "As a test of the program alone, VASP made r²SCAN+rVV10 single points on the same structures for 1099 steps of smaller fragments without spin. Its barriers differed from our DFT code's by a mean 0.004 eV (0.6% of their mean size), and by at most 0.03."], "outcome": "The top is a saddle that was converged on DFT's forces, with a negative curvature along its mode. DFT relaxations from its two sides gave the structures before and after it. Those could stop at 0.05 eV/Å, so either may be a shelf and no true minimum.", "top_above_the_reactants_eV": {"rev-vdW-DF2": 0.6, "r²SCAN+rVV10": 0.73, "optB88-vdW": 0.55, "RPBE": 0.74, "range": "0.19 eV, 29% of their mean size (0.18 eV without RPBE)"}, "reaction_energy_eV": {"rev-vdW-DF2": -0.73, "r²SCAN+rVV10": -0.76, "optB88-vdW": -0.8, "RPBE": -0.54, "range": "0.26 eV, 37% of their mean size (0.07 eV without RPBE)", "signs": "agree"}, "rates": {"about": "By transition-state theory, at kT/h over the highest in free energy of the top and the two sides, with no tunnelling, diffusion or count of equivalent paths. Where two fragments meet, a constant is per site, and is to be multiplied by both coverages. The adsorbate's atoms vibrate harmonically on a rigid slab, with imaginary modes and those under 50 cm⁻¹ raised to that, which understates the entropy of what is loosely bound.", "°C": [200, 300, 400], "forward": {"rev-vdW-DF2_zero_point_change_to_the_top_eV": -0.05, "rev-vdW-DF2_prefactor_over_the_top_at_300_°C_per_s": "6.2e+12", "log10_rate_constant_per_s": {"rev-vdW-DF2": [6.8, 7.9, 8.7], "r²SCAN+rVV10": [5.5, 6.8, 7.7], "optB88-vdW": [7.4, 8.4, 9.1], "RPBE": [5.3, 6.7, 7.6], "range": [2.1, 1.7, 1.5], "range_without_RPBE": [1.9, 1.6, 1.4]}}, "backward": {"rev-vdW-DF2_zero_point_change_to_the_top_eV": -0.01, "rev-vdW-DF2_prefactor_over_the_top_at_300_°C_per_s": "5.1e+12", "log10_rate_constant_per_s": {"rev-vdW-DF2": [-1.4, 1.0, 2.8], "r²SCAN+rVV10": [-3.1, -0.3, 1.6], "optB88-vdW": [-1.6, 0.9, 2.7], "RPBE": [-0.9, 1.5, 3.2], "range": [2.2, 1.8, 1.6], "range_without_RPBE": [1.7, 1.3, 1.2]}}}, "in_rev-vdW-DF2": {"apart": {"PFO*": "O to 2 Mo; P to 4 Mo", "F*": "F to 3 Mo", "PO*": "O to 2 Mo; P to 3 Mo"}, "along_the_path": {"before": {"eV_against_the_top_on_the_structures_mesh": 0.0, "parting_P2–F3_Å": 1.86, "bonded": "O to 2 Mo; P to 3 Mo; F to 1 Mo"}, "top": {"eV_against_the_top_on_the_structures_mesh": 0.0, "parting_P2–F3_Å": 1.93, "bonded": "O to 2 Mo; P to 3 Mo; F to 1 Mo"}, "after": {"eV_against_the_top_on_the_structures_mesh": -1.24, "parting_P2–F3_Å": 3.45, "bonded": "O to 2 Mo; P to 3 Mo; F to 3 Mo"}}, "at_the_top": {"bonds_to_the_slab_Å": {"O1–Mo(s)": [2.13, 2.19], "P2–Mo(s)": [2.5, 2.68, 2.7], "F3–Mo(s)": [2.15]}, "own_bonds_Å": {"O1–P2": 1.68, "P2–F3": 1.93}, "bader_charge_e": -1.22, "bader_charges_e": {"O1": -1.29, "P2": 0.77, "F3": -0.7}, "work_function_eV": {"clean": 4.84, "with_it": 4.97}, "d_band_centre_of_the_bonded_atoms_when_clean_eV": -0.21, "largest_move_of_a_slab_atom_Å": 0.17, "wavenumbers_cm-1": "65i 109 140 196 253 287 370 409 627", "structure_Å": "O1 0.00 0.00 1.66; P2 1.60 -0.33 2.05; F3 1.93 1.57 2.20; Mo(s) -0.77 1.30 0.07; Mo(s) 0.17 -1.34 0.02; Mo(s) 2.13 1.41 0.06; Mo(s) 2.89 -1.21 0.09"}}, "run_times": ["a search for a fragment's poses with the learned potential PET-MAD (67 atoms): 333 s on 16 vCPUs (AMD EPYC).", "a search for a step's saddles with the learned potential PET-MAD (67 atoms): 558 s on 16 vCPUs (AMD EPYC).", "rev-vdW-DF2 search for a saddle and its ends in our DFT code, with the learned potential PET-MAD choosing the steps (67 atoms): 1,185 s on 16 vCPUs (AMD EPYC).", "rev-vdW-DF2 relaxation of a slab in our DFT code (64 atoms): 29 s on 16 vCPUs (AMD EPYC).", "rev-vdW-DF2 single point on a slab in our DFT code, with a search for lower electronic states, 3 runs (64 to 67 atoms): 19 to 271 s each on 16 vCPUs (AMD EPYC).", "r²SCAN+rVV10 single point on a slab in our DFT code, with a search for lower electronic states, 2 runs (64 to 67 atoms): 123 to 221 s each on 16 vCPUs (AMD EPYC, Intel Xeon).", "optB88-vdW single point on a slab in our DFT code, with a search for lower electronic states, 2 runs (64 to 67 atoms): 37 to 62 s each on 16 vCPUs (AMD EPYC).", "RPBE single point on a slab in our DFT code, with a search for lower electronic states, 2 runs (64 to 67 atoms): 32 to 53 s each on 16 vCPUs (AMD EPYC).", "searches for saddles and their ends with a learned potential, and not DFT (67 atoms): 15 s on one shared H100.", "rev-vdW-DF2 force constants of an adsorbate by finite differences in our DFT code (67 atoms): 395 s on 16 vCPUs (AMD EPYC)."]}